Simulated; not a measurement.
{"formula": "Na2ThGeSe4", "space_group": "P2/m", "property": "relaxed structure and formation energy", "method": {"name": "r²SCAN+rVV10", "program": "our DFT code"}, "notes": ["A learned potential took the relaxation's first steps, and DFT finished it. No distortion of lower symmetry was looked for, except any that an order of spins or orbitals brings, so the crystal may be unstable against one.", "The values with spin–orbit coupling rest on a further run, with no atom moved. All the others leave it out. In our tests on ThN and ThTe, the coupling raised the formation energy by 0.01 eV per atom in our DFT code, but by 0.06 and 0.03 in VASP.", "The hull is built from a list of measured and predicted phases of these elements, in the same method. Most of those were relaxed by a learned potential and then loosely by DFT, which in a few left the potential's cell as it was.", "In our tests the cohesive energies of Th to Cm missed by up to 1 eV per atom.", "A label such as Na1 counts that element's sites, in the structure's order.", "The formation energy is relative to bcc Na, fcc Th, diamond Ge and trigonal Se.", "Our list of phases has no other structure of this formula, so none was compared.", "Thorium has no stable isotope, so this crystal is radioactive.", "The gap in r²SCAN+rVV10 is typically 20 to 30% too narrow, by our tests."], "values": {"formation_energy_eV_per_atom": -1.331, "energy_above_hull_meV_per_atom": 56, "cohesive_energy_eV_per_atom": 4.27, "band_gap_eV": 1.6, "gap_is_direct": false, "least_direct_gap_eV": 1.86, "density_g_per_cm3": 5.38, "volume_Å3_per_atom": 25.73, "magnetic_order": "none", "formation_energy_with_spin_orbit_eV_per_atom": -1.33, "band_gap_with_spin_orbit_eV": 1.59, "least_direct_gap_with_spin_orbit_eV": 1.86, "dimensions_of_bonding": 3, "is_polar": false, "nearest_neighbours_Å": {"Ge–Se": 2.85, "Th–Se": 2.87, "Na–Se": 3.0}, "neighbours": {"Na1": "6 Se (2 at 3.02 and 4 at 3.05 Å) [NaSe₆ octahedron]", "Na2": "6 Se (2 at 3.00 and 4 at 3.01 Å) [NaSe₆ octahedron, angles 87 to 93°]", "Th": "6 Se (2 at 2.87 and 4 at 2.92 Å) [ThSe₆ octahedron, angles 87 to 93°]", "Ge": "6 Se (2 at 2.85 and 4 at 2.88 Å) [GeSe₆ octahedron, angles 86 to 94°]", "Se1": "1 Ge at 2.85 Å, 2 Th at 2.92 Å and 3 Na (2 at 3.01 and 1 at 3.02 Å)", "Se2": "1 Th at 2.87 Å, 2 Ge at 2.88 Å and 3 Na (1 at 3.00 and 2 at 3.05 Å)"}, "lowest_mixture_of_other_formulas": [{"formula": "Na4Ge2Se5", "space_group": "P-1", "share_of_atoms": 0.458, "formation_energy_eV_per_atom": -0.953, "structure_is_from": "the Materials Project"}, {"formula": "ThSe2", "space_group": "Pnma", "share_of_atoms": 0.25, "formation_energy_eV_per_atom": -2.036, "structure_is_from": "the Materials Project"}, {"formula": "Na2ThSe3", "space_group": "C2/m", "share_of_atoms": 0.25, "formation_energy_eV_per_atom": -1.76, "structure_is_from": "Alexandria"}, {"formula": "Ge", "share_of_atoms": 0.042}], "energy_above_that_mixture_meV_per_atom": 56}, "structure": {"cell": {"a": 7.205, "b": 4.203, "c": 7.196, "beta": 109.15}, "sites": [["Na", "1a", 0, 0, 0], ["Na", "1e", 0.5, 0.5, 0], ["Th", "1f", 0, 0.5, 0.5], ["Ge", "1g", 0.5, 0, 0.5], ["Se", "2m", 0.2498, 0, 0.7358], ["Se", "2n", 0.2587, 0.5, 0.2704]], "relaxed_in": "r²SCAN+rVV10", "before_relaxation": {"source": "a calculated one from the Alexandria database", "space_group": "P2/m", "cell": {"a": 7.272, "b": 4.245, "c": 7.313, "beta": 108.9}, "sites": [["Na", "1a", 0, 0, 0], ["Na", "1e", 0.5, 0.5, 0], ["Th", "1f", 0, 0.5, 0.5], ["Ge", "1g", 0.5, 0, 0.5], ["Se", "2m", 0.2467, 0, 0.7314], ["Se", "2n", 0.2589, 0.5, 0.274]]}}, "notes_on_the_results": {"notes": ["Through its 6 Se, Na1 shares edges with 6 Na, 4 Th and 2 Ge, and corners with 6 Ge. Through its 6 Se, Na2 shares edges with 6 Na, 2 Th and 4 Ge, and corners with 6 Th. Through its 6 Se, Th shares edges with 6 Na, 2 Th and 4 Ge, and corners with 6 Na. Through its 6 Se, Ge shares edges with 6 Na, 4 Th and 2 Ge, and corners with 6 Na.", "No moments survive from a start with parallel spins.", "The band gap is indirect, from the zone-boundary point k = (0, 0.5, 0) to Γ. The least direct gap lies at the zone-boundary point k = (0.5, 0, −0.5). Here k is in the reciprocal axes of the conventional cell."], "on_the_method": {"known_error": "On compounds with a large volume per atom in our tests, it missed measured formation enthalpies by 0.06 eV per atom and volumes by 1.7% on average. Its competing phases and elements may have used any of our builds. Put on one zero, their energies agreed within 0.13 meV per atom in nine of ten, but about one magnetic run in fifty ended in another state."}}, "run_times": {"relaxation_and_ground_state": ["The learned potential PET-MAD, first guess at the structure, which DFT may not use (8 atoms): 14 s on 4 vCPUs (Intel Xeon).", "Our DFT code, r²SCAN+rVV10 single point, 2 runs (8 atoms): 6 s (32 k-points) and 16 s (48 k-points, spin-polarised) on 4 vCPUs (Intel Xeon).", "Our DFT code, r²SCAN+rVV10 relaxation (8 atoms, 48 k-points, 6 steps): 22 s on 4 vCPUs (Intel Xeon).", "Our DFT code, r²SCAN+rVV10 relaxation (8 atoms, 200 k-points, 4 steps): 12 s on 16 vCPUs (Intel Xeon).", "Our DFT code, r²SCAN+rVV10 single point with band energies (8 atoms, 48 k-points, bands at 115 k-points): 6 s on 16 vCPUs (Intel Xeon).", "Our DFT code, r²SCAN+rVV10 single point with band energies, 2 runs (8 atoms, 48 k-points): 12 s (bands at 8 k-points) and 15 s (bands at 49 k-points) on 4 vCPUs (Intel Xeon).", "Our DFT code, r²SCAN+rVV10+SOC single point with band energies (8 atoms, 32 k-points, bands at 14 k-points): 9 s on 16 vCPUs (Intel Xeon).", "Together these used 13 vCPU-minutes."]}}